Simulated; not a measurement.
{"formula": "Sc2AsS", "space_group": "R-3m", "property": "surface energy and work function", "of": {"face": "(1 0 -1 1)", "termination": "half a plane of S, with Sc at 0.81 Å beneath it as cut"}, "method": {"name": "r²SCAN on a slab", "program": "dft", "known_error": "In our r²SCAN tests, work functions were 0.2 eV too low on average and up to 0.7 (37 faces of 16 crystals), and five elements' mean surface energies within 21% of measurement; compounds' are untested."}, "notes": ["The surface stress is rough: in our test on one face of a metal, it went from 0.8 to 1.9 N/m with the mesh and the thickness.", "The cut leaves half of one plane on each side, and a face that ends in a whole plane can have very different values.", "The cut breaks 12.7 Sc–S (2.67 Å) and 8.4 Sc–As (2.68 Å) bonds per nm², for the two new faces together.", "The slab is bare and stoichiometric. A learned potential (PET-OMat) chose its cut and starting positions, from which r²SCAN relaxed it. A reconstruction may have been missed, and no other thickness was tried."], "values": {"surface_energy_J_per_m2": 1.11, "work_function_eV": 3.79, "tensile_surface_stress_averaged_over_directions_N_per_m": 0.6, "outer_atoms_move_out_from_slab_middle_A": {"S": -0.09}}, "structure": {"cell": {"a": 3.784, "c": 18.509}, "sites": [["Sc", "6c", 0, 0, 0.2496], ["As", "3a", 0, 0, 0], ["S", "3b", 0, 0, 0.5]], "relaxed_in": "r²SCAN", "starting_structure": "a calculated one from the Alexandria database", "slab": {"atoms": 40, "thickness_A": 16.1, "surface_cell": {"a": 6.55, "b": 7.57, "gamma": 73.2}}}, "ground_state": {"method": "r²SCAN", "program": "dft", "energy_above_hull_meV_per_atom": 6, "magnetic_order": "none"}, "notes_on_the_results": {"notes": ["Another cut of this face gives 1.22 J/m², as the mean of its two sides."]}, "run_times": {"this_property": ["The learned potential PET-OMat, first guess at the structure, which DFT may not use (4 atoms): 7 s on 4 vCPUs (Intel Xeon).", "The learned potential PET-OMat, screening and relaxations of candidate slabs, 3 runs (at most 112 atoms): from 16 s (1 face) to 72 s (13 faces) on 16 vCPUs, summing to 1.8 min.", "r²SCAN relaxation in a fixed cell (24 atoms, 50 k-points, cell with vacuum, 4 steps): 33 s on 16 vCPUs (AMD EPYC).", "r²SCAN single point (24 atoms, 120 k-points, cell with vacuum): 40 s on 16 vCPUs (Intel Xeon).", "r²SCAN single point (4 atoms, 3,000 k-points): 33 s on 4 vCPUs (AMD EPYC 9R45).", "r²SCAN relaxation in a fixed cell, 3 runs (cell with vacuum): from 37 s (24 atoms, 60 k-points, 5 steps) to 1.9 min (40 atoms, 30 k-points, 5 steps) on 16 vCPUs (Intel Xeon), summing to 3.9 min.", "r²SCAN single point, 5 runs: from 26 s (8 atoms, 1,485 k-points) to 81 s (20 atoms, 135 k-points, cell with vacuum) on 16 vCPUs (Intel Xeon), summing to 4.1 min.", "r²SCAN single point (4 atoms, 2,835 k-points): 58 s on 4 vCPUs (Intel Xeon).", "Together these used 3.0 vCPU-hours.", "These runs were for 4 cuts of its faces together."]}}